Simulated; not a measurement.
{"formula": "AcZnI", "space_group": "P-3m1", "property": "magnetic ground state among collinear orders", "method": {"name": "r²SCAN+rVV10", "program": "dft", "known_error": "On oxides and halides that come out as metals without a U in our tests, it told rightly whether a magnet has a net moment or is an antiferromagnet in 25 of 44, and gave moments to 32 of 38 that have no magnetic order."}, "notes": ["The moments are spins alone, and a site's is that within a sphere whose radius is about 0.4 of its atom's shortest bond.", "The values leave out spin–orbit coupling.", "Without a U, r²SCAN+rVV10 can turn an insulating oxide or halide with moments into a metal."], "caution": "Some of these results are doubtful; see the notes after them.", "structure": {"cell": {"a": 4.527, "c": 11.835}, "sites": [["Zn", "2d", "1/3", "2/3", 0.0034], ["Ac", "2c", 0, 0, 0.172], ["I", "2d", "1/3", "2/3", 0.6405]], "relaxed_in": "r²SCAN+rVV10", "starting_structure": "a calculated one from the Alexandria database"}, "values": {"magnetic_order": "antiferromagnetic", "kind_of_order_is_decided_in_this_method": true, "net_moment_μB_per_formula_unit": 0.0, "site_moments_μB": {"Zn": [0.06, -0.06], "Ac": [0.04, -0.04]}, "list_of_orders": [{"order": "the ground state's order", "energy_meV_per_magnetic_atom": -20}, {"order": "no moments", "energy_meV_per_magnetic_atom": 0}]}, "ground_state": {"method": "r²SCAN+rVV10", "program": "dft", "energy_above_hull_meV_per_atom": 2}, "notes_on_the_results": {"notes": ["By their coarse meshes of k-points, the list's energies can be several meV off.", "The crystal's relaxation began in space group C2/m with 6 atoms in the primitive cell, and ended within 0.03 Å of the higher symmetry of space group P-3m1.", "Spins are opposed in all of the Zn–Zn pairs at 2.61 Å and in none of the Ac–Zn pairs at 3.29 Å. Only some starts reach its moments, and DFT often gives such a metal moments that the real one lacks, so this one's may not be real.", "This is the lowest state found from eight collinear starts. The list's distances and energies, per Zn or Ac atom, are from rougher runs with fewer k-points, on the structure relaxed from parallel spins. With the two compared states relaxed and with the full k-points, this state lies 21 meV per Zn or Ac atom below the state without moments.", "Spin–orbit coupling takes the ground state's density of states at the Fermi level from 0.12 to 0.18 per eV per atom."]}}